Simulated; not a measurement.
{"formula": "BaZrO3", "space_group": "Pm-3m", "property": "band gap under pressure", "method": {"name": "r²SCAN, from cells of slightly less and more volume with the shape and atoms relaxed, at 0 K", "program": "dft", "known_error": "In our tests of r²SCAN on nine mostly stiff crystals without moments, the gap's dE/d ln V was on average 1.0 eV from the measured one and its dE/dP 7 meV per GPa, though a soft crystal's error per GPa can be many times that."}, "notes": ["The remaining notes are on the crystal's structure and ground state.", "The gap in r²SCAN is typically 20 to 30% too narrow, by our tests."], "values": {"gap_slope_with_pressure_meV_per_GPa": 16.2, "gap_slope_with_log_volume_eV": -2.64, "least_direct_gap_slope_with_log_volume_eV": -1.51, "hydrostatic_bulk_modulus_GPa": 163}, "structure": {"cell": {"a": 4.205}, "sites": [["Ba", "1a", 0, 0, 0], ["Zr", "1b", 0.5, 0.5, 0.5], ["O", "3c", 0, 0.5, 0.5]], "relaxed_in": "r²SCAN", "starting_structure": "a measured one from the Crystallography Open Database"}, "ground_state": {"method": "r²SCAN", "program": "dft", "energy_above_hull_meV_per_atom": 0, "band_gap_eV": 3.73, "magnetic_order": "none"}, "notes_on_the_results": {"notes": ["With 2% less and more volume (steps of 0.02 in ln V), and the shape and atoms relaxed, the pressure changes by +3.41 and −3.13 GPa, which is a bulk modulus of 163 GPa.", "The r²SCAN gap changes by +52 meV when squeezed and by −53 meV when stretched, so dE/d ln V is −2.64 eV and dE/dP is 16.2 meV per GPa.", "The least direct gap changes by +28 meV when squeezed and by −32 meV when stretched, so its dE/d ln V is −1.51 eV and its dE/dP is 9.3 meV per GPa."]}, "run_times": {"this_property": ["r²SCAN relaxation in a fixed cell, 3 runs (5 atoms, 500 k-points, 1 step): 3 to 4 s each on 4 vCPUs (AMD EPYC), summing to 10 s.", "r²SCAN single point with band energies, 3 runs (5 atoms, 128 k-points, bands at 20 k-points): 2 s each on 4 vCPUs (AMD EPYC), summing to 6 s.", "Together these used 64 vCPU-seconds."]}}